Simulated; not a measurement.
{"formula": "Rh2Ga3", "space_group": "P-3m1", "property": "plasma frequency and Fermi velocity", "method": {"name": "r²SCAN", "program": "The DFT code and BoltzTraP2 26.3.1", "known_error": "In our tests on 28 metals, its plasma frequencies missed the measured ones by 13% in the median and were mostly too high, most of all in the magnets Fe and FeSn, at 1.7 and 2.6 times the measured."}, "notes": ["BoltzTraP2 interpolated the bands from 306 irreducible k-points. The sums over the Fermi surface are at 300 K, without spin–orbit coupling. The plasma frequency is Drude's, unscreened. All electrons are taken to have one mean free path λ, which isn't calculated. Correlations that make electrons heavier are left out."], "values": {"plasma_frequency_eV": 5.97, "rms_fermi_velocity_1e5_m_per_s": 6.06, "resistivity_times_mean_free_path_1e-16_ohm_m2": 9.06, "lowest_plasma_frequency_eV": 5.41, "highest_plasma_frequency_eV": 6.23, "resistivity_times_mean_free_path_along_best_axis_1e-16_ohm_m2": 8.1, "resistivity_times_mean_free_path_along_worst_axis_1e-16_ohm_m2": 11.9}, "structure": {"cell": {"a": 4.163, "c": 5.137}, "sites": [["Rh", "2d", "1/3", "2/3", 0.1535], ["Ga", "1a", 0, 0, 0], ["Ga", "2d", "1/3", "2/3", 0.6396]], "relaxed_in": "r²SCAN", "starting_structure": "a calculated one from the Alexandria database"}, "ground_state": {"method": "r²SCAN", "program": "dft", "energy_above_hull_meV_per_atom": 73, "magnetic_order": "none"}, "notes_on_the_results": {"notes": ["The plasma frequency is 6.23 eV in the ab plane and 5.41 along c, with a root mean square of 5.97. On their own k-mesh, these sums have 0.57 states per eV and atom at the Fermi level.", "The resistivity times λ is 8.10 × 10⁻¹⁶ Ω m² in the ab plane and 11.9 along c, with a harmonic mean of 9.06."]}, "run_times": {"this_property": ["r²SCAN single point with band energies, 3 runs (5 atoms, 800 k-points): from 10 s (bands at 101 k-points) to 16 s (bands at 320 k-points) on 4 vCPUs (AMD EPYC), summing to 38 s.", "BoltzTraP2, band interpolation and Boltzmann transport, 2 runs (5 atoms, 3 bands): 9 s (101 irreducible k-points) and 9 s (306 irreducible k-points) on 4 vCPUs (AMD EPYC).", "Together these used 3.7 vCPU-minutes."]}}